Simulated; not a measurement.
{"formula": "LaSc3Al8", "space_group": "P3m1", "property": "Bader charges", "method": {"name": "r²SCAN, with Bader's analysis of the density", "program": "our DFT code", "known_error": "In our tests on over 100 crystals, our DFT code's and VASP's mean charges of an element differed by 0.01 e in the median, and by about 0.3 e at most, in perchlorates, where our DFT code's match a calculation with all the electrons."}, "notes": ["Sites are numbered by element in the order of the structure's list, and are given only where an element's atoms differ by 0.05 e or more.", "A Bader charge is not an oxidation state: in a salt it's usually smaller, and in an alloy it also counts how the atoms share the space.", "Our own script averages the atoms' charges, and gives any maximum of the density on a bond between two like atoms of a non-metal or metalloid to those atoms.", "Electrons between the atoms, as in an electride, count as an atom's unless the density has a maximum there."], "caution": "The crystal's structure or ground state is in some doubt; see the notes after the results.", "values": {"mean_charges_e": {"La": 0.98, "Sc": 1.37, "Al": -0.64}, "charges_of_unlike_sites_e": {"Al1": -0.54, "Al2": -0.61, "Al3": -0.61, "Al4": -0.7}, "mean_basin_volumes_Å3": {"La": 22.8, "Sc": 13.2, "Al": 21.0}}, "structure": {"cell": {"a": 5.425, "c": 9.031}, "sites": [["La", "1a", 0, 0, 0], ["Sc", "1a", 0, 0, 0.3681], ["Sc", "1b", "1/3", "2/3", 0.4989], ["Sc", "1b", "1/3", "2/3", 0.8563], ["Al", "1c", "2/3", "1/3", 0.4376], ["Al", "1c", "2/3", "1/3", 0.93], ["Al", "3d", 0.4965, 0.5035, 0.1961], ["Al", "3d", 0.837, 0.163, 0.6754]], "relaxed_in": "r²SCAN", "starting_structure": "a calculated one from the Alexandria database"}, "ground_state": {"method": "r²SCAN", "program": "our DFT code", "energy_above_hull_meV_per_atom": 46, "magnetic_order": "none"}, "notes_on_the_results": {"notes": ["The remaining notes are on the crystal's structure and ground state.", "Another structure of this formula, one from Alexandria in space group R3m, lies 8 meV per atom below the crystal."]}, "run_times": {"this_property": ["Our DFT code, r²SCAN single point with Bader charges (12 atoms, 450 k-points): 59 s on 4 vCPUs (Intel Xeon)."]}}